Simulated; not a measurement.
{"material": "amorphous Si₈₂B₁₈ oxynitride with 31% N", "family": "silicate glasses and oxynitrides", "design": {"base": "Si", "second": "B", "second_percent": 18, "third": null, "third_percent": 0, "fourth": null, "fourth_percent": 0, "nitrogen": 31}, "nominal_atomic_percent": {"B": 6.78, "N": 19.32, "O": 43.0, "Si": 30.9}, "method": "One cell of this glass, which learned potentials quenched from the melt and DFT then relaxed. One cell's values scatter about the glass's. Springs kept the hot anions from pairing. So fast a quench leaves more disorder than a real glass has, and the composition may really crystallise or unmix. VASP then calculated the cells in r²SCAN+rVV10 at one k-point, without spin. A cell counts as relaxed if no force is over 0.15 eV/Å. A learned potential proposes how the ions follow a strain or a field, and directions in which it slides are pinned. That can leave one cell's modulus a fifth too high. The moduli are Voigt's averages, an upper bound. Neighbours are counted within 1.32 times the cation's usual distance to its three nearest anions, and their means are over the cations. The mean bond length averages each kind of bond's median. The formation energy is from the elements' crystals and molecules, whose runs had their own cutoff and k-meshes, with no correction. The electrons' responses are plain r²SCAN's. The spectrum is of independent electrons on a finer mesh, with the empty bands raised by HSE06's shift. Tauc's line is fitted where α is 30,000 to 200,000 per cm, and no gap is given where it ends well below the cells' lowest transitions. The index is at 633 nm, from ε∞ in a finite field, with that spectrum's dispersion.", "check_against_measurements": {"summary": "Against measurements on dense films and bulk glasses of oxides and oxynitrides, this method's mean error, and its root-mean-square error in a change, were: density 1% low and 5% (45 cases); Young's modulus 18% low and 21% (29 cases); index 1% high and 3% (34 cases); dielectric constant κ 3% low and 37% (76 cases); Tauc gap 13% low and 23% (31 cases, and 1 with no value). Over amorphous materials of all sorts, they were 1% high and 2% for 50 bond lengths, and 1% high and 13% for 53 coordination numbers. No formation energy or thermal conductivity was compared.", "properties": {"density": {"bar": "met", "least_change_taken_as_resolved": "12%"}, "Young's modulus": {"bar": "missed, with an error in a change of 21% (23% among films), against a bar of 11% and 64% for predicting no change", "least_change_taken_as_resolved": "26%"}, "refractive index": {"bar": "missed, with an error in a change of 4.1% among films, against a bar of 3.5% and 19% for predicting no change", "least_change_taken_as_resolved": "7%"}, "dielectric constant κ": {"bar": "missed, with an error in a change of 37% (45% among films), against a bar of 15% and 90% for predicting no change", "least_change_taken_as_resolved": "57%"}, "Tauc gap": {"bar": "missed, with an error in a change of 23%, against a bar of 9% and 39% for predicting no change", "least_change_taken_as_resolved": "26%"}, "mean bond length": {"bar": "missed, with an error in a change of 2.7% among films, against a bar of 2% and 22% for predicting no change", "least_change_taken_as_resolved": "4%"}, "mean coordination number": {"bar": "missed, with an error in a change of 13% (15% among films), against a bar of 10% and 69% for predicting no change", "least_change_taken_as_resolved": "17%"}}}, "caution": "Some of these results are doubtful; see the notes after them.", "atoms_in_the_cell": {"B": 6, "N": 20, "O": 43, "Si": 32}, "density_g_per_cm3": 2.456, "youngs_modulus_gpa": 108.771, "mean_coordination": 3.868, "mean_bond_length_angstrom": 1.634, "formation_energy_ev_per_atom": -2.201, "bulk_modulus_gpa": 65.623, "shear_modulus_gpa": 44.442, "failures": [], "structure_from_the_learned_potential": {"cubic_cell_side_angstrom": 10.988, "positions_angstrom": {"B": [[5.3, 7.036, 7.149], [7.336, 8.91, 1.539], [6.79, 5.549, 6.032], [2.269, 3.734, 7.69], [4.916, 6.606, 4.938], [4.076, 4.077, 2.733]], "N": [[7.935, 4.611, 6.094], [4.172, 6.729, 6.203], [0.466, 9.674, 8.608], [2.493, 5.031, 10.732], [9.09, 5.341, 8.443], [6.86, 6.448, 9.937], [4.156, 10.071, 3.253], [0.412, 8.764, 2.365], [1.575, 7.986, 7.081], [1.718, 0.274, 2.651], [2.259, 2.906, 8.885], [2.075, 3.049, 6.395], [6.725, 3.74, 8.55], [2.391, 5.223, 7.849], [4.651, 2.16, 10.058], [7.118, 2.983, 0.298], [8.778, 8.538, 9.188], [5.521, 9.649, 5.17], [6.366, 6.071, 7.281], [4.779, 3.644, 1.55]], "O": [[9.502, 8.639, 4.198], [10.697, 4.333, 6.398], [2.745, 7.489, 9.328], [4.611, 7.357, 3.828], [10.101, 9.246, 6.68], [5.7, 1.196, 4.177], [9.475, 5.679, 0.145], [9.426, 4.236, 2.503], [7.008, 1.168, 9.279], [9.384, 6.756, 2.446], [2.236, 7.078, 1.322], [1.08, 8.845, 10.634], [7.221, 5.29, 1.695], [2.356, 2.595, 0.509], [2.869, 9.546, 1.074], [5.893, 3.087, 5.895], [1.76, 5.634, 5.351], [0.137, 4.007, 10.002], [5.507, 8.333, 7.574], [6.115, 5.92, 4.884], [8.694, 9.108, 1.695], [0.754, 4.912, 1.736], [0.623, 3.582, 4.035], [6.871, 8.788, 0.265], [0.967, 9.595, 4.914], [7.685, 8.4, 6.079], [6.532, 8.786, 2.64], [9.275, 0.151, 8.32], [4.327, 3.582, 3.972], [9.682, 6.692, 6.044], [0.014, 2.398, 1.739], [8.038, 1.948, 6.943], [3.111, 5.027, 2.62], [6.9, 10.582, 7.285], [0.269, 0.277, 0.235], [4.082, 0.974, 1.418], [1.408, 0.199, 6.744], [2.462, 0.286, 9.723], [10.353, 0.106, 2.954], [6.818, 3.269, 3.197], [3.352, 0.803, 5.137], [3.709, 1.175, 7.587], [0.524, 6.535, 9.372]], "Si": [[2.491, 6.49, 6.541], [3.242, 10.773, 2.069], [10.948, 3.774, 2.571], [10.187, 5.341, 9.737], [1.111, 10.476, 10.086], [8.812, 5.472, 1.642], [7.8, 0.734, 7.981], [5.744, 2.807, 4.297], [4.05, 2.402, 0.65], [2.209, 5.494, 1.386], [7.516, 7.909, 10.033], [2.561, 1.338, 6.427], [0.32, 0.846, 1.805], [2.258, 5.951, 9.378], [7.141, 3.3, 6.919], [6.417, 2.584, 9.866], [0.65, 10.134, 3.436], [4.668, 0.041, 4.574], [0.914, 9.596, 6.574], [3.361, 1.585, 9.105], [1.688, 3.548, 10.339], [5.253, 8.84, 3.63], [1.051, 4.142, 5.487], [1.626, 8.523, 1.199], [7.224, 5.421, 8.707], [9.21, 8.175, 5.697], [1.247, 8.083, 8.833], [9.689, 9.589, 8.382], [6.391, 9.272, 6.552], [9.391, 5.229, 6.744], [9.739, 8.296, 2.622], [6.552, 3.75, 1.616]]}}, "structure_relaxed_by_dft": {"cubic_cell_side_angstrom": 10.931, "positions_angstrom": {"B": [[5.272, 6.989, 7.138], [7.282, 8.89, 1.523], [6.761, 5.508, 5.995], [2.282, 3.719, 7.642], [4.872, 6.54, 4.899], [4.048, 4.045, 2.735]], "N": [[7.906, 4.576, 6.054], [4.158, 6.704, 6.171], [0.468, 9.629, 8.563], [2.508, 5.002, 10.691], [9.046, 5.321, 8.395], [6.809, 6.403, 9.909], [4.104, 9.984, 3.222], [0.404, 8.74, 2.355], [1.558, 7.946, 7.049], [1.705, 0.306, 2.624], [2.27, 2.891, 8.834], [2.09, 3.035, 6.348], [6.706, 3.71, 8.511], [2.398, 5.204, 7.805], [4.645, 2.143, 10.007], [7.099, 2.936, 0.321], [8.728, 8.472, 9.121], [5.453, 9.547, 5.146], [6.337, 6.026, 7.245], [4.756, 3.639, 1.546]], "O": [[9.445, 8.635, 4.175], [10.663, 4.303, 6.374], [2.742, 7.471, 9.289], [4.546, 7.271, 3.777], [10.036, 9.21, 6.641], [5.681, 1.144, 4.16], [9.416, 5.651, 0.152], [9.356, 4.241, 2.526], [6.973, 1.15, 9.226], [9.298, 6.758, 2.427], [2.263, 7.063, 1.331], [1.031, 8.778, 10.582], [7.152, 5.278, 1.694], [2.351, 2.567, 0.514], [2.829, 9.541, 1.01], [5.859, 3.034, 5.882], [1.754, 5.612, 5.302], [0.147, 3.988, 9.957], [5.484, 8.287, 7.574], [6.086, 5.875, 4.845], [8.636, 9.114, 1.675], [0.738, 4.921, 1.732], [0.622, 3.539, 4.005], [6.812, 8.777, 0.244], [0.97, 9.56, 4.891], [7.629, 8.325, 6.046], [6.486, 8.716, 2.621], [9.245, 0.158, 8.292], [4.296, 3.523, 3.966], [9.654, 6.659, 5.993], [10.921, 2.419, 1.689], [8.034, 1.937, 6.897], [3.08, 4.99, 2.637], [6.879, 10.527, 7.22], [0.246, 0.287, 0.223], [4.105, 0.98, 1.438], [1.394, 0.209, 6.731], [2.46, 0.274, 9.673], [10.284, 0.142, 2.955], [6.789, 3.238, 3.195], [3.315, 0.782, 5.084], [3.722, 1.159, 7.531], [0.522, 6.491, 9.329]], "Si": [[2.473, 6.473, 6.499], [3.223, 10.733, 2.042], [10.878, 3.773, 2.556], [10.138, 5.319, 9.688], [1.102, 10.42, 10.039], [8.744, 5.461, 1.642], [7.773, 0.726, 7.932], [5.717, 2.754, 4.287], [4.048, 2.392, 0.65], [2.207, 5.478, 1.39], [7.455, 7.878, 9.969], [2.552, 1.329, 6.386], [0.299, 0.87, 1.786], [2.301, 5.92, 9.337], [7.118, 3.272, 6.883], [6.402, 2.565, 9.826], [0.645, 10.114, 3.424], [4.627, 0.002, 4.544], [0.908, 9.549, 6.55], [3.36, 1.562, 9.051], [1.692, 3.524, 10.287], [5.195, 8.751, 3.595], [1.065, 4.115, 5.448], [1.613, 8.489, 1.193], [7.196, 5.39, 8.668], [9.156, 8.137, 5.659], [1.232, 8.033, 8.798], [9.647, 9.538, 8.345], [6.347, 9.208, 6.522], [9.357, 5.2, 6.7], [9.676, 8.293, 2.6], [6.521, 3.727, 1.619]]}}, "notes_on_the_results": {"known_limit": "Over the 6 cells of amorphous Si₈₂B₁₈ oxynitride with 31% N, 7 of the 40 B atoms have only two neighbours. The learned potential's fast quench often leaves such atoms, so boron's coordination here, and the properties that depend on it, needn't be a real glass's."}, "run_times": ["melt and quench on the learned potential PET-MAD-S 1.6 (with VASP's single points, to correct its pressure), 6 runs (96 to 101 atoms): 2,788 to 2,991 s each on 4 vCPUs (Intel Xeon).", "r²SCAN+rVV10 relaxation in VASP, 6 runs (96 to 101 atoms): 228 to 441 s each on 16 vCPUs (AMD EPYC, Intel Xeon).", "r²SCAN response to a field in VASP, 4 runs (96 to 98 atoms): 1,190 to 1,359 s each on 16 vCPUs (AMD EPYC).", "r²SCAN+rVV10 force constants in VASP, 4 runs (96 to 98 atoms): 337 to 572 s each on 16 vCPUs (AMD EPYC, Intel Xeon).", "r²SCAN+rVV10 elastic constants in VASP, 6 runs (96 to 101 atoms): 803 to 1,192 s each on 16 vCPUs (AMD EPYC, Intel Xeon).", "HSE06 levels in VASP, 4 runs (96 to 98 atoms): 84 to 134 s each on 16 vCPUs (AMD EPYC, Intel Xeon).", "r²SCAN optical spectrum in VASP, 4 runs (96 to 98 atoms): 352 to 579 s each on 16 vCPUs (AMD EPYC, Intel Xeon).", "r²SCAN response to a field in VASP (again, by damped steps, as the Born charges had missed their sum rule) (98 atoms): 1,971 s on 16 vCPUs (Intel Xeon)."]}